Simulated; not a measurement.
{"formula": "AgAlTe2", "space_group": "I-42d", "property": "core-level binding energy in X-ray photoemission", "of": {"line": "Te 3d5/2"}, "method": {"name": "HSE06 without the valence electrons' spin–orbit coupling, with a core electron taken out of one atom in a supercell of 64 atoms, and the valence electrons relaxed (ΔSCF)", "program": "dft", "known_error": "In our tests without moments, this calculation in HSE06 put 15 measured lines of elements past Ti too low by 0.4 to 2.8 eV, so only differences between one element's crystals should be set against measurements."}, "notes": ["The hole leaves the supercell charged. The DFT code adds 0.22 eV for its periodic images, with the electrons' permittivity of 7.5 to 7.7 that it gives in r²SCAN.", "Counted from the valence band's top, an energy tells as much of that top as of the atom's charge, and a spectrum that is counted from the Fermi level would lie higher.", "If the valence band's top is mainly of the p states of Te, spin–orbit coupling would raise it, and the energy with it, by tenths of an eV.", "The energies are the calculation's own, with no measured line to set their scale. In the supercell, the DFT code's search for a lower state of the electrons was off. Satellites, vibrations and surfaces are left out.", "The remaining notes are on the crystal's structure and ground state.", "r²SCAN+rVV10 puts Cu's and Ag's filled d levels too high, so such a compound's gap is typically 0.6 to 1.1 eV too narrow, and can close.", "With spin–orbit coupling a gap in r²SCAN+rVV10 is usually too narrow, so it needn't be nearer the real one than the gap without."], "structure": {"cell": {"a": 6.344, "c": 12.019}, "sites": [["Ag", "4a", 0, 0, 0], ["Al", "4b", 0, 0, 0.5], ["Te", "8d", 0.2706, 0.25, 0.125]], "relaxed_in": "r²SCAN+rVV10", "starting_structure": "a measured one from the Crystallography Open Database"}, "values": {"binding_energy_from_the_valence_band_top_eV": 569.27, "counted_from": "the valence band's top"}, "ground_state": {"method": "r²SCAN+rVV10", "program": "dft", "energy_above_hull_meV_per_atom": 0, "magnetic_order": "none"}, "notes_on_the_results": {"notes": ["The same calculation in plain r²SCAN gives 572.26 eV. Part of that difference is the core's own, and alike in all of the element's crystals."]}, "run_times": {"this_property": ["HSE06 single point (8 atoms, 72 k-points): 32 s on 16 vCPUs (AMD EPYC).", "r²SCAN DFPT permittivity and Born charges with their ground state (8 atoms, 75 k-points, 6×6×6 k-mesh for the density and further k-points of its own for the field's response): 39 s on 16 vCPUs (Intel Xeon).", "pydefect, image-charge correction: 1 s on 4 vCPUs (AMD EPYC).", "HSE06 ΔSCF core-level binding energy from a ground state and a spin-polarised core-hole run (64 atoms, 9 k-points): 66 min on 32 vCPUs (AMD EPYC).", "r²SCAN+rVV10 single point (8 atoms, 72 k-points): 8 s on 4 vCPUs (AMD EPYC).", "r²SCAN single point (8 atoms, 72 k-points): 7 s on 4 vCPUs (AMD EPYC).", "r²SCAN ΔSCF core-level binding energy from a ground state and a spin-polarised core-hole run (64 atoms, 9 k-points): 4.6 min on 16 vCPUs (AMD EPYC).", "Together these used 37 vCPU-hours."]}}